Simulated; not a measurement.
{"formula": "Cs4Zn3F10", "space_group": "Cmce", "property": "spin–orbit splittings at the band edges", "method": {"name": "r²SCAN with spin–orbit coupling", "program": "dft", "known_error": "In our tests on 11 semiconductors with no atom heavier than tellurium, r²SCAN's split-off energies were typically 5% under the measured ones (in Carrier and Wei, arXiv:cond-mat/0403409), while its gaps are usually too narrow, and its spin splittings have had only one test against measurement (Sakano et al., arXiv:1205.3005)."}, "notes": ["The bands, and so the gap, were made self-consistent with spin–orbit coupling, with no atom moved.", "The crystal has an inversion, which with time reversal keeps every level twofold, so no band's spins are split.", "Coordinates of k are in the reciprocal axes of the conventional cell.", "The remaining notes are on the crystal's structure and ground state.", "The gap of a halide in r²SCAN is typically 25 to 35% too narrow, by our tests."], "values": {"r²SCAN_gap_without_the_coupling_eV": 5.6, "r²SCAN_gap_with_the_coupling_eV": 5.6, "valence_top_at": "zone-boundary point k = (0, 1, 0)", "conduction_bottom_at": "Γ", "valence_spin_splitting_meV": 0, "valence_spin_splitting_coefficient_α_eV_Å": 0, "conduction_spin_splitting_meV": 0, "conduction_spin_splitting_coefficient_α_eV_Å": 0}, "structure": {"cell": {"a": 6.199, "b": 14.524, "c": 13.796}, "sites": [["Cs", "8f", 0, 0.0446, 0.3612], ["Cs", "8f", 0, 0.2442, 0.1091], ["Zn", "4a", 0, 0, 0], ["Zn", "8f", 0, 0.1208, 0.8444], ["F", "8e", 0.25, 0.3873, 0.25], ["F", "8f", 0, 0.0247, 0.145], ["F", "8f", 0, 0.2467, 0.352], ["F", "16g", 0.2143, 0.0995, 0.9626]], "relaxed_in": "r²SCAN", "starting_structure": "a measured one from the Crystallography Open Database"}, "ground_state": {"method": "r²SCAN", "program": "dft", "energy_above_hull_meV_per_atom": 0, "magnetic_order": "none"}, "notes_on_the_results": {"notes": ["Without the coupling, neither edge is a threefold level that lies clear of the other bands, so no split-off energy is given."]}, "run_times": {"this_property": ["r²SCAN+SOC single point with band energies (34 atoms, 16 k-points, with a search for the band edges over many further k-points): 34 s on 16 vCPUs (AMD EPYC)."]}}